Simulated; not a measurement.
{"formula": "Ca2ZnP2", "space_group": "P2_1/c", "property": "relaxed structure and formation energy", "method": {"name": "r²SCAN", "program": "dft", "known_error": "On compounds other than oxides and halides in our tests, it missed measured formation enthalpies by 0.06 eV per atom and volumes by 1.6% on average. Its competing phases and elements may have used any of our builds. Put on one zero, their energies agreed within 0.13 meV per atom in nine of ten, but about one magnetic run in fifty ended in another state."}, "notes": ["A learned potential took the relaxation's first steps, and DFT finished it. No distortion of lower symmetry was looked for, except any that an order of spins or orbitals brings, so the crystal may be unstable against one.", "The hull is built from a list of measured and predicted phases of these elements, in the same method. Most of those were relaxed by a learned potential and then loosely by DFT, which in a few left the potential's cell as it was.", "A label such as Ca1 counts that element's sites, in the structure's order.", "The formation energy is relative to fcc Ca, hcp Zn and black P (measured enthalpies usually start from red P or else from white P, which lies higher).", "The gap in r²SCAN is typically 20 to 30% too narrow, by our tests."], "values": {"formation_energy_eV_per_atom": -1.13, "energy_above_hull_meV_per_atom": 30, "cohesive_energy_eV_per_atom": 3.61, "band_gap_eV": 1.55, "gap_is_direct": true, "least_direct_gap_eV": 1.55, "density_g_per_cm3": 3.14, "volume_Å3_per_atom": 21.92, "magnetic_order": "none", "dimensions_of_bonding": 3, "is_polar": false, "nearest_neighbours_Å": {"Zn–P": 2.39, "Ca–P": 2.88}, "neighbours": {"Ca1": "5 P at 2.88 to 3.02 Å and 1 Zn at 3.08 Å [1 more P at 3.73 Å]", "Ca2": "6 P at 2.88 to 3.41 Å and 3 Zn (1 at 3.06, 1 at 3.10 and 1 at 3.27 Å) [CaP₆ octahedron, uneven bonds, angles 73 to 109°]", "Zn": "4 P at 2.39 to 2.61 Å and 3 Ca (1 at 3.06, 1 at 3.08 and 1 at 3.10 Å) [ZnP₄ tetrahedron, angles 99 to 115°]", "P1": "1 Zn at 2.39 Å and 6 Ca at 2.88 to 2.95 Å", "P2": "3 Zn (1 at 2.41, 1 at 2.46 and 1 at 2.61 Å) and 5 Ca at 2.93 to 3.41 Å"}, "shortest_distances_of_other_pairs_Å": {"Zn–Zn": 3.3, "Ca–Ca": 3.55}, "lowest_mixture_of_other_formulas": [{"formula": "Ca4P3", "space_group": "Pbam", "share_of_atoms": 0.552, "formation_energy_eV_per_atom": -1.341, "structure_is_by_analogy": true}, {"formula": "CaZn2P2", "space_group": "P-3m1", "share_of_atoms": 0.409, "formation_energy_eV_per_atom": -0.847, "structure_is_from": "the Materials Project"}, {"formula": "Ca4Zn51", "space_group": "R-3", "share_of_atoms": 0.039, "formation_energy_eV_per_atom": -0.196, "structure_is_from": "the Materials Project"}], "energy_above_that_mixture_meV_per_atom": -35}, "structure": {"cell": {"a": 8.564, "b": 7.24, "c": 7.089, "beta": 94.09}, "sites": [["Ca", "4e", 0.0855, 0.2397, 0.0157], ["Ca", "4e", 0.3433, 0.6921, 0.974], ["Zn", "4e", 0.3772, 0.0899, 0.8351], ["P", "4e", 0.1355, 0.5635, 0.2484], ["P", "4e", 0.3923, 0.1043, 0.2039]], "relaxed_in": "r²SCAN", "before_relaxation": {"source": "a calculated one from the Alexandria database", "space_group": "P2_1/c", "cell": {"a": 8.606, "b": 7.272, "c": 7.119, "beta": 94.17}, "sites": [["Ca", "4e", 0.0854, 0.2391, 0.0165], ["Ca", "4e", 0.3426, 0.6919, 0.9736], ["Zn", "4e", 0.3769, 0.0902, 0.8349], ["P", "4e", 0.1343, 0.564, 0.2477], ["P", "4e", 0.3914, 0.1031, 0.2039]]}}, "notes_on_the_results": {"notes": ["Through its 5 P, Ca1 shares edges with 6 Ca and 2 Zn, and corners with 12 Ca (Ca–P–Ca 87 to 151°) and 3 Zn. Through its 6 P, Ca2 shares faces with 2 Ca and 2 Zn, edges with 4 Ca and 2 Zn, and corners with 12 Ca (Ca–P–Ca 87 to 151°) and 4 Zn. Through its 4 P, Zn shares faces with 2 Ca, edges with 4 Ca and 1 Zn, and corners with 7 Ca and 4 Zn (Zn–P–Zn 115 to 129°).", "The crystal lies 30 meV per atom above another structure of this formula, one built by analogy with a form of Ca₂CdP₂, in space group Cmc2_1. That structure has a formation energy of −1.159 eV per atom and 22.0 Å³ per atom, and is listed with 10 atoms in its primitive cell. On its own mesh of k-points, that structure's gap is 1.4 eV in r²SCAN.", "No moments survive from a start with parallel spins.", "The band gap is direct, at Γ."]}, "run_times": {"relaxation_and_ground_state": ["The learned potential PET-MAD, first guess at the structure, which DFT may not use (20 atoms): 19 s on 4 vCPUs (AMD EPYC).", "r²SCAN single point (20 atoms, 24 k-points, spin-polarised): 12 s on 4 vCPUs (AMD EPYC).", "r²SCAN single point (20 atoms, 96 k-points): 11 s on 16 vCPUs (AMD EPYC).", "r²SCAN relaxation (20 atoms, 24 k-points, 4 steps): 7 s on 16 vCPUs (AMD EPYC).", "r²SCAN single point with band energies, 2 runs (20 atoms, 24 k-points): 8 s (bands at 20 k-points) and 16 s (bands at 73 k-points) on 16 vCPUs (AMD EPYC).", "r²SCAN single point with band energies (20 atoms, 24 k-points, bands at 15 k-points): 12 s on 4 vCPUs (AMD EPYC).", "Together these used 14 vCPU-minutes."]}}